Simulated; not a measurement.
{"formula": "Mg2TeSe", "space_group": "Cm", "property": "point defect", "of": {"defect": "Pm on Mg's site", "site": ["Mg", "2a", 0.7451, 0, 0.2121]}, "method": {"name": "HSE06 supercell at one k-point, with the atoms held where r²SCAN+rVV10 left them after a search in PBEsol, and corrected for its size, with the 4f electrons of Pm held in the core, as many as Pm³⁺ has", "program": "VASP 6.6.1, with our DFT code for the band gap and the permittivities, and pydefect 0.10.1 for the correction", "known_error": "This sort of defect wasn't checked systematically, but donors' levels deeper than 0.1 eV were 0.3 eV from measured ones on average, and anion vacancies' 0.5 eV; any level at which the 4f shell of Pm gains or loses an electron is missing, and so is any charge that needs one."}, "notes": ["Charges from +1 to −3 were calculated, in a supercell of 48 atoms whose images lie 11.5 Å apart. There, at one mean-value k-point, away from Γ, VASP relaxed 22 defect structures with PBEsol, and then, with r²SCAN+rVV10, the best at each charge that the defect held. A relaxation stops, often at its first step in the second functional, once it is predicted to gain under 4 meV more in the first or 8 meV in the second, and that gain is counted. One that runs out of steps may have up to 50 meV left. The size correction (after Kumagai and Oba) uses a static permittivity of 7.0 to 7.1 by axis. Of three sites it is on the one that is lowest at a charge of +1, by 0.08 and 0.18 eV in PBEsol. Its other charges were started only there, and on another site its levels may differ. Of the four sites that Mg has, only three were calculated.", "Only the nearest neighbours are listed, so longer bonds may be left out.", "The remaining notes are on the crystal's structure and ground state.", "The gap in r²SCAN+rVV10 is typically 20 to 30% too narrow, by our tests.", "With spin–orbit coupling a gap in r²SCAN+rVV10 is usually too narrow, so it needn't be nearer the real one than the gap without."], "caution": "Some of these results are doubtful; see the notes after them.", "structure": {"cell": {"a": 14.476, "b": 4.377, "c": 7.567, "beta": 100.3}, "sites": [["Mg", "2a", 0, 0, 0], ["Mg", "2a", 0.2345, 0, 0.7426], ["Mg", "2a", 0.4795, 0, 0.4596], ["Mg", "2a", 0.7451, 0, 0.2121], ["Te", "2a", 0.4294, 0, 0.7971], ["Te", "2a", 0.6741, 0, 0.5307], ["Se", "2a", 0.1814, 0, 0.0488], ["Se", "2a", 0.9257, 0, 0.2862]], "relaxed_in": "r²SCAN+rVV10", "starting_structure": "a calculated one from the Alexandria database"}, "values": {"host_band_gap_eV": 3.01, "stable_charges": [1, 0, -1], "further_charges_may_be_stable": true, "transition_levels": [{"charges": "+1/0", "above_valence_band_eV": 2.66, "below_conduction_band_eV": 0.35}, {"charges": "0/-1", "above_valence_band_eV": 2.99, "below_conduction_band_eV": 0.02}]}, "ground_state": {"method": "r²SCAN+rVV10", "program": "our DFT code", "energy_above_hull_meV_per_atom": 26, "magnetic_order": "none"}, "notes_on_the_results": {"notes": ["VASP then ran HSE06 on four of the defect's structures and on the perfect cell, with the atoms held. Those are the states that were stable in r²SCAN or might become so, and the hybrid hasn't tested any other charge. The valence-band top is the perfect cell's highest level, moved by r²SCAN's step from its k-point to the true top, and the gap of 3.0 eV is HSE06's by our DFT code. These values leave out spin–orbit coupling, which narrows the ground state's gap by 0.10 eV.", "As the Fermi level rises through the gap, the defect's charge goes from +1 to 0, then −1. (+1/0) lies 2.66 eV above the valence-band top and 0.35 eV below the conduction-band bottom. (0/−1) lies 2.99 eV above the valence-band top and 0.02 eV below the conduction-band bottom.", "Counting from the valence-band top, the study from r²SCAN+rVV10's energies, in the same gap, has (+1/0) at 2.36 eV. That study's energy at a charge of 0 isn't plain r²SCAN's, whose self-interaction tends to spread a carrier. The trapped electron's energy is taken from its orbital, as calculated in the same structure without that carrier.", "At a charge of +1, it has 3 Se at 2.81 Å and 1 Te at 3.02 Å, where Mg had 3 Se at 2.57 to 2.60 Å and 1 Te at 2.78 Å. At a charge of 0, with one unpaired electron and 75% of the atoms' spin on one Pm, it has 3 Se at 2.81 to 2.85 Å and 1 Te at 3.15 Å, where Mg had 3 Se at 2.57 to 2.60 Å and 1 Te at 2.78 Å, and lies 0.5 Å off the site. At a charge of −1, it has 3 Se at 2.81 to 2.99 Å and 1 Te at 3.02 Å, where Mg had 3 Se at 2.57 to 2.60 Å and 1 Te at 2.78 Å, and lies 0.4 Å off the site.", "With self-interaction taken out, the study in r²SCAN traps an electron 0.65 eV from the conduction-band bottom, at a charge of 0. Methods can differ by half an eV or more on such a carrier, even on one structure.", "At a charge of −3 at least one starting structure didn't settle, or rearranged the whole cell, and is left out. The 4f electrons of Pm are held in the core, so any band edge, level or trapping that they would bring is left out.", "No starting structure put a second electron into the first one's distortion, so a state with two may lie lower than any here, which would deepen its level or add one.", "The level (0/−1) lies so near the conduction-band bottom that the charge −1 may not be stable. HSE06 often makes so wide a gap too narrow, by a few tenths of an eV or, in the widest, by over 2 eV, so levels may lie further from one edge or both than is given, and one just inside the true gap may be missed.", "Another form of this crystal is 3 meV per atom lower, so this one may be unstable to a distortion that this supercell can't hold."]}, "run_times": {"this_property": ["Our DFT code, r²SCAN single point, 2 runs (8 atoms): 9 s (48 k-points) and 21 s (160 k-points) on 4 vCPUs (AMD EPYC).", "Our DFT code, r²SCAN single point with band energies, 3 runs (8 atoms, 48 k-points): from 12 s (bands at 16 k-points) to 26 s (bands at 97 k-points) on 4 vCPUs (AMD EPYC), summing to 50 s.", "Our DFT code, HSE06 single point with band energies (8 atoms, 48 k-points, bands at 1 k-point): 46 s on 16 vCPUs (AMD EPYC).", "Our DFT code, r²SCAN single point with band energies (8 atoms, 80 k-points, bands at 4 k-points): 24 s on 4 vCPUs (Intel Xeon).", "Our DFT code, r²SCAN DFPT Γ-point phonons, permittivity and Born charges with their ground state (8 atoms, 72 k-points, further k-points of its own for the field's response): 55 s on 16 vCPUs (Intel Xeon).", "pydefect, finite-size charge corrections, 32 runs: 1 to 3 s each on 4 vCPUs, summing to 61 s.", "Its runs, timed or not, include those on the perfect crystal, and the semilocal search for the defect's structures."]}}